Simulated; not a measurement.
{"formula": "C12H13NO5", "space_group": "P-1", "property": "electric field gradients and quadrupole couplings", "method": {"name": "r²SCAN+rVV10", "program": "dft", "known_error": "In our tests on 74 crystals, 83 quadrupole couplings of various elements lay typically 10% from the measured ones, and within 25% four times in five, though small ones can be far off."}, "notes": ["The gradients are for atoms at rest. Vzz is the tensor's principal value of largest size. A coupling is the size of eQVzz/h, for the isotope's tabulated quadrupole moment Q (Stone, IAEA, INDC(NDS)-0833, 2021). A site's number counts its element's sites in the structure's order.", "Our tests had no ²H, and no ¹⁴N in a molecule. Where water or a CH₃, NH₃ or NH₄ group turns, a measured coupling is an average, and can be far smaller.", "The remaining notes are on the crystal's structure and ground state.", "In a crystal of molecules, the gap in r²SCAN+rVV10 was typically 35 to 45% narrower than by G₀W₀ in our tests."], "caution": "Some of these results are doubtful; see the notes after them.", "values": {"sites": {"C1": {"Vzz_1e21_V_per_m2": 2.95, "asymmetry": 0.03}, "C2": {"Vzz_1e21_V_per_m2": 2.76, "asymmetry": 0.27}, "C3": {"Vzz_1e21_V_per_m2": 2.74, "asymmetry": 0.07}, "C4": {"Vzz_1e21_V_per_m2": 2.45, "asymmetry": 0.3}, "C5": {"Vzz_1e21_V_per_m2": 2.08, "asymmetry": 0.5}, "C6": {"Vzz_1e21_V_per_m2": -3.74, "asymmetry": 0.58}, "C7": {"Vzz_1e21_V_per_m2": 3.21, "asymmetry": 0.75}, "C8": {"Vzz_1e21_V_per_m2": 1.39, "asymmetry": 0.24}, "C9": {"Vzz_1e21_V_per_m2": 3.57, "asymmetry": 0.07}, "C10": {"Vzz_1e21_V_per_m2": -3.19, "asymmetry": 0.75}, "C11": {"Vzz_1e21_V_per_m2": 3.28, "asymmetry": 0.06}, "C12": {"Vzz_1e21_V_per_m2": 3.73, "asymmetry": 0.12}, "H1": {"Vzz_1e21_V_per_m2": 2.96, "asymmetry": 0.03, "isotope": "2H", "quadrupole_coupling_size_MHz": 0.205, "highest_NQR_line_MHz": 0.155}, "H2": {"Vzz_1e21_V_per_m2": 2.92, "asymmetry": 0.05, "isotope": "2H", "quadrupole_coupling_size_MHz": 0.202, "highest_NQR_line_MHz": 0.154}, "H3": {"Vzz_1e21_V_per_m2": 2.92, "asymmetry": 0.06, "isotope": "2H", "quadrupole_coupling_size_MHz": 0.202, "highest_NQR_line_MHz": 0.154}, "H4": {"Vzz_1e21_V_per_m2": 2.82, "asymmetry": 0.06, "isotope": "2H", "quadrupole_coupling_size_MHz": 0.195, "highest_NQR_line_MHz": 0.149}, "H5": {"Vzz_1e21_V_per_m2": 2.83, "asymmetry": 0.07, "isotope": "2H", "quadrupole_coupling_size_MHz": 0.195, "highest_NQR_line_MHz": 0.15}, "H6": {"Vzz_1e21_V_per_m2": 2.75, "asymmetry": 0.08, "isotope": "2H", "quadrupole_coupling_size_MHz": 0.19, "highest_NQR_line_MHz": 0.146}, "H7": {"Vzz_1e21_V_per_m2": 2.77, "asymmetry": 0.09, "isotope": "2H", "quadrupole_coupling_size_MHz": 0.191, "highest_NQR_line_MHz": 0.148}, "H8": {"Vzz_1e21_V_per_m2": 2.67, "asymmetry": 0.07, "isotope": "2H", "quadrupole_coupling_size_MHz": 0.184, "highest_NQR_line_MHz": 0.142}, "H9": {"Vzz_1e21_V_per_m2": 1.46, "asymmetry": 0.34, "isotope": "2H", "quadrupole_coupling_size_MHz": 0.101, "highest_NQR_line_MHz": 0.084}, "H10": {"Vzz_1e21_V_per_m2": 2.79, "asymmetry": 0.08, "isotope": "2H", "quadrupole_coupling_size_MHz": 0.193, "highest_NQR_line_MHz": 0.149}, "H11": {"Vzz_1e21_V_per_m2": 2.62, "asymmetry": 0.08, "isotope": "2H", "quadrupole_coupling_size_MHz": 0.181, "highest_NQR_line_MHz": 0.139}, "H12": {"Vzz_1e21_V_per_m2": 2.05, "asymmetry": 0.05, "isotope": "2H", "quadrupole_coupling_size_MHz": 0.142, "highest_NQR_line_MHz": 0.108}, "H13": {"Vzz_1e21_V_per_m2": 2.78, "asymmetry": 0.09, "isotope": "2H", "quadrupole_coupling_size_MHz": 0.192, "highest_NQR_line_MHz": 0.148}, "O1": {"Vzz_1e21_V_per_m2": -15.1, "asymmetry": 0.09, "isotope": "17O", "quadrupole_coupling_size_MHz": 9.36, "highest_NQR_line_MHz": 2.8}, "O2": {"Vzz_1e21_V_per_m2": 14.0, "asymmetry": 0.31, "isotope": "17O", "quadrupole_coupling_size_MHz": 8.67, "highest_NQR_line_MHz": 2.55}, "O3": {"Vzz_1e21_V_per_m2": 11.9, "asymmetry": 0.09, "isotope": "17O", "quadrupole_coupling_size_MHz": 7.39, "highest_NQR_line_MHz": 2.21}, "O4": {"Vzz_1e21_V_per_m2": -10.8, "asymmetry": 0.8, "isotope": "17O", "quadrupole_coupling_size_MHz": 6.68, "highest_NQR_line_MHz": 1.83}, "O5": {"Vzz_1e21_V_per_m2": -11.6, "asymmetry": 0.66, "isotope": "17O", "quadrupole_coupling_size_MHz": 7.17, "highest_NQR_line_MHz": 2.01}, "N": {"Vzz_1e21_V_per_m2": -3.01, "asymmetry": 0.95, "Vzz_axis": "at 48° to the line to its nearest atom, an H", "isotope": "14N", "quadrupole_coupling_size_MHz": 1.49, "highest_NQR_line_MHz": 1.47}}}, "structure": {"cell": {"a": 8.214, "b": 8.511, "c": 8.745, "alpha": 67.7, "beta": 78.88, "gamma": 82.22}, "sites": [["C", "2i", 0.0069, 0.272, 0.1215], ["C", "2i", 0.0195, 0.3043, 0.3837], ["C", "2i", 0.0419, 0.6425, 0.7661], ["C", "2i", 0.1182, 0.1295, 0.1557], ["C", "2i", 0.1325, 0.1615, 0.4209], ["C", "2i", 0.1774, 0.0789, 0.306], ["C", "2i", 0.2098, 0.1081, 0.7092], ["C", "2i", 0.2197, 0.0652, 0.5589], ["C", "2i", 0.269, 0.6438, 0.1993], ["C", "2i", 0.3085, 0.9334, 0.5187], ["C", "2i", 0.4154, 0.7843, 0.6077], ["C", "2i", 0.4319, 0.3128, 0.8874], ["H", "2i", 0.0178, 0.6293, 0.5302], ["H", "2i", 0.0422, 0.6829, 0.9951], ["H", "2i", 0.1291, 0.5319, 0.797], ["H", "2i", 0.1564, 0.064, 0.0686], ["H", "2i", 0.1722, 0.6077, 0.3075], ["H", "2i", 0.242, 0.7745, 0.1184], ["H", "2i", 0.2753, 0.5588, 0.1311], ["H", "2i", 0.3187, 0.3172, 0.8383], ["H", "2i", 0.3577, 0.9048, 0.7978], ["H", "2i", 0.4173, 0.3947, 0.9597], ["H", "2i", 0.4261, 0.6945, 0.3337], ["H", "2i", 0.46, 0.5025, 0.3294], ["H", "2i", 0.4632, 0.1824, 0.9663], ["O", "2i", 0.1252, 0.2333, 0.7229], ["O", "2i", 0.2849, 0.9409, 0.3656], ["O", "2i", 0.2957, 0.0077, 0.8273], ["O", "2i", 0.4397, 0.7659, 0.7519], ["O", "2i", 0.4737, 0.6834, 0.5335], ["N", "2i", 0.4312, 0.6293, 0.254]], "relaxed_in": "r²SCAN+rVV10", "starting_structure": "a measured one from the Crystallography Open Database"}, "ground_state": {"method": "r²SCAN+rVV10", "program": "dft", "energy_above_hull_meV_per_atom": 178, "magnetic_order": "none"}, "notes_on_the_results": {"notes": ["By Löwdin's projections, N's p orbital along the axis of Vzz holds 1.43 electrons, and the two across it 1.26 each on average. These counts move charge from anions to cations, so they compare only between sites with like neighbours, and to about 0.03 electron. In our tests an imbalance of under 0.2 electron followed the gradient poorly.", "Where the asymmetry is near 1, Vzz's sign and axis say little."]}, "run_times": {"this_property": ["r²SCAN+rVV10 single point with electric field gradients (62 atoms, 80 k-points): 36 s on 16 vCPUs (Intel Xeon).", "r²SCAN+rVV10 single point (62 atoms, 80 k-points): 50 s on 16 vCPUs (Intel Xeon).", "Together these used 23 vCPU-minutes."]}}